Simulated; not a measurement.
{"material": "amorphous Si₆₄B₃₀Ge₆ oxide", "nominal_atomic_percent": {"B": 10.53, "Ge": 2.11, "O": 64.91, "Si": 22.46}, "how_its_cells_were_made": "The learned potential PET-MAD-S 1.6 cooled 6 melts of about 98 atoms (starting temperature 4400 to 4500 K) at 120 K/ps, with its pressure corrected to DFT's, to 45% of their starting temperature, and then to 300 K in a few ps. VASP, in r²SCAN+rVV10 without spin, then relaxed each glass's atoms and volume at 0 K. Springs kept the hot anions from pairing. So fast a quench leaves more disorder than a real glass has, and the composition may really crystallise or unmix.", "cell": "Number 3 of 6. One cell's values scatter about the glass's.", "atoms_in_the_cell": {"B": 10, "Ge": 2, "O": 63, "Si": 22}, "structure": {"method": "A learned potential's quench, last relaxed in r²SCAN+rVV10 by our DFT code.", "cubic_cell_side_angstrom": 11.287, "positions_angstrom": {"B": [[4.65, 11.24, 7.52], [1.03, 4.85, 4.17], [10.24, 9.21, 9.43], [9.36, 5.4, 6.97], [8.0, 8.38, 10.45], [6.89, 7.16, 3.41], [8.2, 3.86, 11.16], [10.7, 3.38, 10.51], [6.52, 9.37, 2.69], [4.66, 7.21, 4.6]], "Ge": [[4.62, 1.52, 5.16], [4.15, 2.07, 9.39]], "O": [[4.66, 0.08, 6.16], [7.37, 6.26, 2.52], [5.66, 7.65, 8.08], [8.42, 1.44, 2.89], [4.27, 3.01, 6.03], [10.52, 2.21, 2.0], [7.29, 8.48, 3.39], [9.98, 6.66, 3.89], [6.05, 1.74, 1.81], [1.95, 2.4, 1.99], [9.74, 6.62, 6.51], [0.63, 5.62, 5.23], [5.93, 6.78, 4.31], [0.13, 8.25, 5.62], [7.78, 7.64, 0.3], [4.91, 3.42, 8.61], [5.2, 3.87, 0.48], [10.87, 0.37, 6.71], [0.05, 3.02, 6.67], [6.98, 9.06, 9.85], [9.47, 4.05, 3.3], [1.5, 5.09, 9.46], [6.16, 1.41, 4.37], [3.85, 0.79, 8.27], [5.54, 5.24, 6.93], [11.03, 2.84, 9.33], [2.15, 10.13, 10.73], [0.57, 3.48, 0.09], [0.68, 0.87, 0.2], [6.66, 2.81, 6.72], [4.68, 6.3, 1.49], [3.82, 7.64, 3.59], [11.03, 1.79, 4.31], [1.15, 0.42, 8.88], [3.51, 6.22, 8.26], [4.37, 8.84, 10.1], [7.47, 2.72, 11.08], [7.64, 5.06, 0.19], [3.86, 4.06, 2.72], [10.06, 4.88, 8.04], [2.09, 7.56, 10.12], [1.15, 7.16, 7.74], [2.81, 4.84, 0.42], [0.53, 5.09, 2.9], [3.08, 8.36, 1.11], [1.76, 1.1, 6.23], [8.8, 2.42, 5.06], [10.64, 9.02, 8.14], [4.18, 7.21, 5.88], [3.43, 1.64, 3.89], [9.72, 6.01, 1.43], [5.17, 1.48, 10.66], [1.89, 3.81, 4.35], [5.38, 10.25, 8.11], [6.77, 10.69, 2.72], [8.41, 4.69, 6.32], [1.61, 9.79, 7.15], [9.55, 3.82, 10.94], [5.47, 8.86, 1.94], [2.67, 2.7, 10.06], [8.97, 2.52, 7.69], [10.82, 10.13, 10.26], [9.25, 8.44, 9.93]], "Si": [[0.87, 11.04, 10.33], [9.62, 2.39, 3.53], [8.16, 6.3, 1.09], [2.0, 4.05, 10.59], [2.06, 6.51, 8.89], [0.58, 2.1, 1.24], [10.77, 6.8, 5.28], [5.34, 3.66, 7.07], [10.21, 5.41, 2.85], [8.2, 3.06, 6.36], [0.22, 1.63, 5.83], [0.55, 8.55, 7.16], [10.37, 3.29, 7.92], [4.17, 4.78, 1.31], [1.1, 0.03, 7.31], [5.98, 2.45, 0.39], [4.27, 7.79, 2.03], [5.59, 8.96, 9.05], [6.89, 0.99, 2.98], [2.77, 2.97, 3.27], [2.93, 8.74, 10.83], [4.74, 6.6, 7.28]]}}, "density": {"method": "The volume that VASP's r²SCAN+rVV10 gave after the learned potential's quench.", "known_error": "It was 4% from the measured density (root mean square) in 45 oxide glasses and dense films.", "g_per_cm3": 2.17}, "thermal_conductivity": {"method": "Calculated by the harmonic theory of Allen and Feldman, in r²SCAN+rVV10 without spin, by our plane-wave PAW DFT code. That relaxed the cell's atoms again at its volume, to 0.003 eV/Å, and found its force constants by perturbation theory, at 500 eV and Γ. They were interpolated to 4×4×4 wavevectors, with the long-ranged forces of the Born charges. A mode's diffusivity sums its couplings to the others by the heat flux, and we gave that sum's delta function a Gaussian's standard deviation of 1.7 meV, which is four spacings of the lower half of the modes. The modes have Bose–Einstein statistics, and the structure is frozen at every temperature. Anharmonicity, the long free paths of sound waves, any electrons' heat and a film's interfaces are left out.", "known_error": "It usually reads low, and it failed its check on films. For about 55 bulk oxide glasses at room temperature, it gave a median 0.8 of the measured value, and 0.65 to 1.1 for eight in ten. About a quarter of those were measured as diffusivities, which we multiplied by our own heat capacities. For 19 oxide and nitride films the median was 0.8 too, but that range was 0.5 to 1.6, and it predicted the changes between one laboratory's films no better than assuming none. In–Zn and In–Ga–Zn oxides read 0.45 to 0.75, and no oxide of Hf or Zr could be checked. Other temperatures are nearly unchecked, and the cold values can be much lower still, as Si₃N₄'s was at 100 K.", "at_300_k_w_per_m_k": 0.706, "along_x_y_and_z_at_300_k_w_per_m_k": [0.594, 0.723, 0.801], "by_temperature_w_per_m_k": {"100 K": 0.364, "150 K": 0.495, "200 K": 0.587, "250 K": 0.654, "300 K": 0.706, "400 K": 0.779, "500 K": 0.826, "600 K": 0.859}}, "dielectric_response": {"method": "Perturbation theory in r²SCAN+rVV10 by our DFT code, on a shifted 2×2×2 mesh, with the ions' part from the harmonic modes at Γ. One soft mode can dominate that part in a cell.", "known_error": "These weren't themselves checked against measurements. In 356 oxide cells both constants were a median 2% above those of a method in VASP, whose static constant erred by about 25% against measured oxides. That one was 1.6 to 1.8 times too high for five of nine films with much La or Zr, and only 0.4 to 0.6 of the four highest measured constants, those of Nb₂O₅, SrTa₂O₆, LaLuO₃ and a bismuth borate.", "electronic_dielectric_constant": 2.14, "static_dielectric_constant": 3.74, "mean_born_charges_e": {"B": 2.24, "Ge": 3.23, "O": -1.58, "Si": 3.22}}, "run_times": ["r²SCAN+rVV10 relaxation, perturbation theory with a field and Allen–Feldman sums in our DFT code (97 atoms): 435 s on 16 vCPUs (AMD EPYC)."]}